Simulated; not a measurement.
{"formula": "KCdCl3", "space_group": "Pnma", "property": "Seebeck coefficient against doping and temperature", "of": {"carriers": "electrons"}, "method": {"name": "Boltzmann equation at a constant relaxation time, on r²SCAN's bands with spin–orbit coupling and without rVV10", "program": "The DFT code and BoltzTraP2 26.3.1", "known_error": "In our only tests with gaps over 1 eV in r²SCAN, on three oxides and TiCoSb, whose gaps reach 2.2 eV, it fell short of all 14 measured coefficients, typically by a third. Our checks add no k-points between the lines that a note describes, so a value can occasionally be off by several times what they show, above all where many bands cross near an edge, as in a supercell."}, "notes": ["Each mass is that of one parabolic band with as many electrons and the same conductivity or Seebeck coefficient.", "The values without an axis are for grains of all orientations side by side.", "While one sign of carrier conducts, the coefficient depends on how the relaxation time changes with energy, and not on its length. The second set of values has scattering in proportion to the density of states, which in doped crystals missed measurements by more, nearly always falling short, and sometimes had the wrong sign.", "The highest power factor is sought among the dopings of 10¹⁷ to 10²¹ per cm³ that give the coefficient the carriers' own sign, and leave the Fermi level within 0.5 eV of the gap.", "Doping only moves the Fermi level in the static crystal's bands, which is crude at 10²¹ per cm³. Phonon drag and polarons are left out, and whether the crystal can be so doped or so heated isn't calculated.", "The remaining notes are on the crystal's structure and ground state.", "The gap of a halide in r²SCAN+rVV10 is typically 25 to 35% too narrow, by our tests."], "caution": "Some of these results are doubtful; see the notes after them.", "structure": {"cell": {"a": 8.687, "b": 3.985, "c": 14.473}, "sites": [["K", "4c", 0.0766, 0.25, 0.1771], ["Cd", "4c", 0.3282, 0.25, 0.9441], ["Cl", "4c", 0.2034, 0.25, 0.7873], ["Cl", "4c", 0.3372, 0.25, 0.5104], ["Cl", "4c", 0.4776, 0.25, 0.1043]], "relaxed_in": "r²SCAN+rVV10", "starting_structure": "a calculated one from the Materials Project"}, "values": {"net_doping_per_cm3": [1e+18, 1e+19, 1e+20, 1e+21], "seebeck_coefficient_microvolt_per_K": {"300 K": [-389, -200, -62, null], "600 K": [-480, -285, -116, null], "900 K": [-535, -338, -157, null]}, "seebeck_coefficient_with_scattering_by_density_of_states_microvolt_per_K": {"300 K": [-342, -157, -36, null], "600 K": [-429, -235, -73, null], "900 K": [-479, -283, -105, null]}, "seebeck_coefficient_by_axis_microvolt_per_K": {"a": {"300 K": [-388, -199, -62, null], "600 K": [-479, -284, -114, null], "900 K": [-532, -335, -153, null]}, "b": {"300 K": [-390, -201, -64, null], "600 K": [-482, -287, -118, null], "900 K": [-538, -342, -162, null]}, "c": {"300 K": [-388, -199, -62, null], "600 K": [-480, -285, -116, null], "900 K": [-533, -337, -155, null]}}, "conductivity_over_relaxation_time_1e18_per_ohm_m_s": {"300 K": [0.062, 0.61, 5.6, null], "600 K": [0.059, 0.58, 5.4, null], "900 K": [0.055, 0.55, 5.2, null]}, "conductivity_over_relaxation_time_by_axis_1e18_per_ohm_m_s": {"a": {"300 K": [0.056, 0.55, 5.0, null], "600 K": [0.053, 0.52, 4.8, null], "900 K": [0.049, 0.49, 4.5, null]}, "b": {"300 K": [0.073, 0.72, 6.7, null], "600 K": [0.07, 0.69, 6.5, null], "900 K": [0.066, 0.66, 6.3, null]}, "c": {"300 K": [0.057, 0.56, 5.1, null], "600 K": [0.054, 0.54, 5.0, null], "900 K": [0.051, 0.5, 4.7, null]}}, "fermi_level_above_the_conduction_band_bottom_eV": {"300 K": [-0.05, 0.02, 0.17, null], "600 K": [-0.16, -0.03, 0.15, null], "900 K": [-0.29, -0.11, 0.12, null]}, "conductivity_mass_in_electron_masses": {"300 K": [0.46, 0.46, 0.5, null], "600 K": [0.48, 0.48, 0.52, null], "900 K": [0.51, 0.51, 0.54, null]}, "seebeck_mass_in_electron_masses": {"300 K": [0.44, 0.44, 0.46, null], "600 K": [0.45, 0.45, 0.47, null], "900 K": [0.46, 0.46, 0.47, null]}, "highest_power_factor_over_relaxation_time_1e10_W_per_m_K2_s": {"300 K": 2.7, "600 K": 7.4, "900 K": 13}, "doping_at_that_power_factor_per_cm3": {"300 K": 3e+19, "600 K": 7e+19, "900 K": 1e+20}, "seebeck_coefficient_at_that_power_factor_microvolt_per_K": {"300 K": -132, "600 K": -137, "900 K": -144}, "gap_of_these_bands_eV": 4.32}, "ground_state": {"method": "r²SCAN+rVV10", "program": "dft", "energy_above_hull_meV_per_atom": 0, "magnetic_order": "none"}, "notes_on_the_results": {"notes": ["The bands have a gap of 4.32 eV, against a gap of 4.33 eV without spin–orbit coupling.", "The sums count the calculated bands' states within 1.2 eV of the band edges, with BoltzTraP2's limit on the Fermi function's argument (fd._FD_XMAX) set to 60. For the second set, our script finds the mean squared velocity at each energy in bins of 0.005 meV, on up to eight randomly shifted k-meshes.", "BoltzTraP2 interpolated the bands from 531 k-points that symmetry leaves distinct, and misses further points near the edges by about 2 meV. The crystal's lattice planes lie up to 14.5 Å apart, so each k-point near a band edge was put on a line of 16 across the zone, at right angles to those planes. As a check, the sums were repeated with lines of half as many, and with a Fourier series that is smoother from one line to the next, each time with other random shifts. That changes the given tables of Seebeck coefficients and conductivities by 2% or less, with a coefficient's size taken as at least 86 μV/K and at most 500.", "A null Seebeck coefficient at one doping is where the Fermi level would lie over 0.5 eV beyond the gap, which wasn't calculated."]}, "run_times": {"this_property": ["r²SCAN single point, 2 runs (20 atoms): 17 s (20 k-points) and 27 s (84 k-points) on 4 vCPUs (AMD EPYC).", "r²SCAN single point with band energies (20 atoms, 20 k-points, bands at 45 k-points): 12 s on 16 vCPUs (AMD EPYC).", "r²SCAN single point with band energies, 2 runs (20 atoms, 20 k-points): 19 s (bands at 15 k-points) and 20 s (bands at 17 k-points) on 4 vCPUs (AMD EPYC).", "r²SCAN+SOC single point with band energies, 3 runs (20 atoms, 20 k-points): from 42 s (bands at 24 k-points) to 2.8 min (bands at 100 k-points) on 16 vCPUs (Intel Xeon), summing to 4.9 min.", "r²SCAN+SOC single point with band energies, 3 runs (20 atoms, 20 k-points): from 3.2 min (bands at 138 k-points) to 4.7 min (bands at 137 k-points) on 16 vCPUs (Intel Xeon), summing to 11 min.", "BoltzTraP2, band interpolation and Boltzmann transport, 3 runs (20 atoms, 28 bands): from 28 s (289 irreducible k-points) to 45 s (531 irreducible k-points) on 4 vCPUs (Intel Xeon), summing to 1.8 min.", "Together these used 4.6 vCPU-hours."]}}